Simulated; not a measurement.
{"formula": "Al2Si2O7", "space_group": "C2/c", "property": "doping limits", "method": {"name": "r²SCAN supercells of the charged native defects, at one k-point, corrected for their size, and set against HSE06's band edges", "program": "VASP 6.6.1, with our DFT code for the band edges and the permittivity, and pydefect 0.10.1 for the correction", "known_error": "Where two crystals' limits differed by 0.75 eV or more, the one with the lower value had reached the higher measured carrier density in 26 of 26 p-type pairs, mostly against three oxides, and 36 of 47 n-type ones, and in wide gaps the limits can be too hopeful by 0.7 eV or more."}, "notes": ["The limits are from vacancies of Al, Si and O; the vacancy of a whole Si₂O₇ ion; interstitial Al, Si and O; the antisites O on Al, O on Si, Al on O, Si on O, Si on Al and Al on Si. Of the sites of O, only three were calculated. Net charges are in brackets, with any spin. With its electrons paired, each is taken at its usual charges, or, if it has none, at growing charges of both signs, up to one that is too great for it, and beyond 4 only as far as its ions' full charges lead. Unpaired electrons are tried where one of those states has a level for them. A listed state needn't be the defect's stable one anywhere in the gap, and at a high charge may include carriers that the host traps beside it. No molecular ion was calculated as an interstitial. The supercell has 88 atoms, and its images lie 9.5 Å apart. There, at one mean-value k-point, away from Γ, VASP relaxed 127 defect structures with PBEsol, and then, with r²SCAN, each defect's best at each charge that it held. A relaxation stops, often at its first step in the second functional, once it is predicted to gain under 4 meV more in the first or 8 meV in the second, and that gain is counted. One that runs out of steps may have up to 50 meV left. The size correction (after Kumagai and Oba) uses a static permittivity of 5.7 to 7.1 by axis.", "A limit is the Fermi level at which the first of these native defects costs nothing, and says nothing of whether a dopant dissolves or is shallow.", "The remaining notes are on the crystal's structure and ground state.", "The gap in r²SCAN is typically 20 to 30% too narrow, by our tests."], "caution": "Some of these results are doubtful; see the notes after them.", "values": {"host_band_gap_eV": 7.19, "p_type_limit_above_valence_band_eV": 1.2, "n_type_limit_below_conduction_band_eV": 1.59, "growth_for_these_limits": "the best for each doping", "are_only_lower_bounds": true}, "structure": {"cell": {"a": 6.91, "b": 7.656, "c": 9.4, "beta": 111.5}, "sites": [["Al", "8f", 0.1753, 0.0743, 0.4782], ["Si", "8f", 0.2386, 0.2533, 0.7953], ["O", "4e", 0, 0.6817, 0.25], ["O", "8f", 0.1078, 0.0901, 0.1055], ["O", "8f", 0.2144, 0.4209, 0.106], ["O", "8f", 0.2192, 0.2685, 0.366]], "relaxed_in": "r²SCAN", "starting_structure": "a calculated one from the Materials Project"}, "ground_state": {"method": "r²SCAN", "program": "our DFT code", "energy_above_hull_meV_per_atom": 8, "magnetic_order": "none"}, "notes_on_the_results": {"notes": ["Aligned by the mean electrostatic potential, HSE06's valence-band top lies 0.89 eV below r²SCAN's, and its conduction-band bottom 0.22 eV above r²SCAN's, whose gap is 6.07 eV with the supercell's settings. The chemical potentials are bounded by the crystal's competing phases, calculated in our DFT code with r²SCAN at 0 K, and by O₂ at 1000 K and 1 bar, with free energies from CODATA and the NIST-JANAF tables. Any lower form of its own formula is ignored. These energies put the crystal 8 meV per atom above its competing phases of other formulas, which is within the functional's error, so it is taken as level with them, which narrows the chemical potentials' range or fixes them.", "p-type limit: 1.20 eV, counted from the valence-band top into the gap. With the Fermi level there, Si on Al (+) costs nothing. This is with chemical potentials, counted from the elements at 0 K, of −6.64 eV for Al, −6.86 eV for Si and −1.10 eV for O, in equilibrium with O₂ gas at 1000 K and 1 bar, solid SiO₂ from the Materials Project and solid Al₂SiO₅ from the Materials Project.", "In that growth, with the Fermi level at the valence-band top, the formation energies, in the order in which the donors would pin it, are −1.20 eV for Si on Al (+), −2.98 eV for interstitial Al (3+), −1.97 eV for the O vacancy (2+), −2.14 eV for interstitial Si (4+), −0.67 eV for Al on O (5+), 1.09 eV for Si on O (6+), 1.52 eV for Si on O (5+, spin 1/2), 1.57 eV for Al on O (4+, spin 1/2), 2.79 eV for Si on O (4+), 2.57 eV for Al on O (3+), 2.93 eV for interstitial Si (3+, spin 1/2), 3.12 eV for interstitial Al (2+, spin 1/2), 5.44 eV for Si on O (3+, spin 1/2), 2.27 eV for the O vacancy (+, spin 1/2), 7.60 eV for O on Al (3+), 5.47 eV for O on Al (2+, spin 1/2), 6.59 eV for Al on O (2+, spin 1/2), 7.53 eV for O on Si (2+), 7.78 eV for Si on O (2+), 6.00 eV for O on Al (+, spin 1), 8.17 eV for O on Si (+, spin 1/2), 10.30 eV for Al on O (+) and 11.67 eV for Si on O (+, spin 1/2). Where a defect costs more at a greater charge, by these energies it never takes that charge with the Fermi level in the gap. For the Si₂O₇ vacancy (6+) there is only a rough estimate from PBEsol, by which it would pin the Fermi level later. Si on Al (+) has 5 O at 1.64 to 1.82 Å, where Al had 5 O at 1.74 to 1.91 Å.", "n-type limit: 1.59 eV, counted from the conduction-band bottom into the gap. With the Fermi level there, Al on Si (−) costs nothing. This is with chemical potentials, counted from the elements at 0 K, of −1.50 eV for Al, 0.00 eV for Si and −4.53 eV for O, in equilibrium with elemental Si, solid SiO₂ from the Materials Project and solid Al₂SiO₅ from the Materials Project.", "In that growth, with the Fermi level at the conduction-band bottom, the formation energies, in the order in which the acceptors would pin it, are −1.59 eV for Al on Si (−), −2.05 eV for the Al vacancy (3−), −0.72 eV for interstitial O (2−), −0.37 eV for O on Al (5−), 0.75 eV for the Si vacancy (4−), 1.98 eV for O on Al (4−, spin 1/2), 2.90 eV for O on Si (5−, spin 1/2), 1.86 eV for Si on O (2−), 3.45 eV for the Si vacancy (3−, spin 1/2), 2.38 eV for the Al vacancy (2−, spin 1/2), 4.99 eV for O on Si (4−), 3.80 eV for O on Al (3−), 5.25 eV for Si on O (4−), 4.78 eV for Si on O (3−, spin 1/2), 5.71 eV for Al on O (3−), 7.94 eV for O on Si (3−, spin 1/2), 2.72 eV for Si on O (−, spin 1/2), 5.57 eV for Al on O (2−, spin 1/2), 3.31 eV for interstitial O (−, spin 1/2), 7.32 eV for O on Al (2−, spin 1/2), 5.54 eV for Al on O (−), 11.81 eV for O on Si (2−), 11.30 eV for O on Al (−, spin 1) and 15.14 eV for O on Si (−, spin 1/2). Where a defect costs more at a greater charge, by these energies it never takes that charge with the Fermi level in the gap. For O on Si (6−) there is only a rough estimate from PBEsol, by which it would pin the Fermi level later. Al on Si (−) has 4 O at 1.70 to 1.75 Å, where Si had 4 O at 1.59 to 1.65 Å.", "HSE06 often falls short in a gap this wide. DD-RSH-CAM, a hybrid whose exact exchange follows the crystal's screening in r²SCAN, puts the band edges 9.7 eV apart, by our DFT code and without spin–orbit coupling. In oxides that is often 0.5 eV or more too wide. With its edges in place of HSE06's, the same defects would give a p-type limit of 3.01 eV and an n-type limit of 2.28 eV. That can't be trusted across so large a difference, but the limits from HSE06 are probably too hopeful.", "O on Si (4+) and O on Si (3+) are left out, since each doesn't hold that charge here, and takes electrons from the valence band or from distant atoms. Whether a defect holds a charge was tested only in PBEsol or r²SCAN, so a state that is left out might be held with the Fermi level between r²SCAN's band edge and HSE06's. A hole or an electron in a wide orbital that is made of a band's own states is taken to move with that band's edge from r²SCAN to HSE06. The formation energies above include that change, which is 0.22 eV for interstitial Al (2+, spin 1/2) and 1.79 eV for O on Al (3+)."]}, "run_times": {"this_property": ["Our DFT code, r²SCAN single point (22 atoms, 45 k-points): 8 s on 4 vCPUs (AMD EPYC).", "Our DFT code, HSE06 single point (22 atoms, 30 k-points): 32 s on 16 vCPUs (AMD EPYC).", "Our DFT code, r²SCAN single point with band energies (22 atoms, 108 k-points, bands at 4 k-points): 6 s on 16 vCPUs (AMD EPYC).", "Our DFT code, r²SCAN DFPT Γ-point phonons, permittivity and Born charges with their ground state (22 atoms, 45 k-points, further k-points of its own for the field's response): 4 s on one H100 GPU.", "pydefect, finite-size charge corrections, 176 runs: 1 to 3 s each on 4 vCPUs, summing to 6.5 min.", "Our DFT code, r²SCAN DFPT permittivity and Born charges with their ground state (22 atoms, 45 k-points, further k-points of its own for the field's response): 3 s on one H100 GPU.", "Our DFT code, RPA@r²SCAN dielectric matrix at one q-point with its ground state (22 atoms, 3 k-points, 965 empty bands, 150 eV screening cutoff): 20 s on 16 vCPUs (AMD EPYC).", "Our DFT code, DD-RSH-CAM single point (22 atoms, 30 k-points): 30 s on 16 vCPUs (AMD EPYC).", "Its runs, timed or not, include those on the perfect crystal, and any on an element, but not those behind its hull of competing phases."]}}